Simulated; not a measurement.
{"series": "CHCHCHCCH* → CHCCH* + C2H2*, on the clean faces of conductors", "what_changes": "the face", "about": "These values are gathered from the members' own records, and the series may have further members that aren't given here. A pair of members is compared in the methods that have both. The methods disagree on it if two put it in opposite orders, each by more than any stated margin, and it's otherwise too close to tell if one is within that margin. Signs are counted likewise. A percentage is null where the mean size is within the margin. Agreement between methods doesn't show that they're right.", "quantities": [{"quantity": "the reaction's energy, in eV", "methods_and_checks": ["Plane-wave PAW DFT. rev-vdW-DF2 made the structures and vibrations, from starts that learned potentials proposed, and r²SCAN+rVV10, optB88-vdW and RPBE are single points on those structures. optB88-vdW is close kin to rev-vdW-DF2, so their agreement shows little, and RPBE has no dispersion, so it binds large fragments too weakly. A star marks what is adsorbed. Each fragment is alone in its cell on a clean face, where a film that grows is crowded and rough. Energies are electronic, with no zero-point energy unless they say so. Against 9 binding energies of H, O and small molecules on Ru, Rh and Ir, derived from measurements, the mean absolute error was 0.33 eV (29% of the mean size) in rev-vdW-DF2, 0.49 (43%) in r²SCAN+rVV10, 0.33 (29%) in optB88-vdW and 0.29 (25%) in RPBE. In rev-vdW-DF2, all of them were too strong. RPBE's error is mostly that of NH₃ and two alkanes, which it binds too weakly or not at all. In rev-vdW-DF2, 7 differences between them of over 0.2 eV (0.61 on average) were 25% off, and 100% had the right sign. So rev-vdW-DF2 missed our pass mark (0.2 eV and 25%, with differences under 50% off and 85% right in sign). Trends between faces are barely tested. No measured case had a halogen, a precursor or a large ligand, or was on Mo or a compound."], "members": [{"member": "CoSi₂(110)", "rev-vdW-DF2": 0.77, "r²SCAN+rVV10": 0.72, "optB88-vdW": 0.77, "RPBE": 0.64}, {"member": "TaSi₂(10-12)", "note": "CHCCH* moves an atom of the slab by 1.07 Å, so it doesn't simply lie on the face as that was cut.", "rev-vdW-DF2": -0.31, "r²SCAN+rVV10": -0.37, "optB88-vdW": -0.29, "RPBE": -0.15}], "agreement": {"margin": 0.05, "all methods but RPBE": {"on_each_member's_sign": {"agree": 2, "disagree": 0}, "on_each_pair's_order": {"agree": 1, "disagree": 0}}, "all methods": {"on_each_member's_sign": {"agree": 2, "disagree": 0}, "on_each_pair's_order": {"agree": 1, "disagree": 0}}, "r²SCAN+rVV10 against rev-vdW-DF2": {"on_each_member's_sign": {"agree": 2, "disagree": 0}, "on_each_pair's_order": {"agree": 1, "disagree": 0}, "mean_difference": -0.055, "mean_absolute_difference_as_percent_of_the_mean_size": 10.2, "mean_absolute_difference_in_changes_between_members_as_percent_of_their_mean_size": 0.9}, "optB88-vdW against rev-vdW-DF2": {"on_each_member's_sign": {"agree": 2, "disagree": 0}, "on_each_pair's_order": {"agree": 1, "disagree": 0}, "mean_difference": 0.01, "mean_absolute_difference_as_percent_of_the_mean_size": 1.9, "mean_absolute_difference_in_changes_between_members_as_percent_of_their_mean_size": 1.9}, "RPBE against rev-vdW-DF2": {"on_each_member's_sign": {"agree": 2, "disagree": 0}, "on_each_pair's_order": {"agree": 1, "disagree": 0}, "mean_difference": 0.015, "mean_absolute_difference_as_percent_of_the_mean_size": 26.9, "mean_absolute_difference_in_changes_between_members_as_percent_of_their_mean_size": 26.9}}}, {"quantity": "the barrier, as the rise from the reactants to the highest of them, the top and the products, in eV", "methods_and_checks": ["Plane-wave PAW DFT. rev-vdW-DF2 made the structures and vibrations, from starts that learned potentials proposed, and r²SCAN+rVV10, optB88-vdW and RPBE are single points on those structures. optB88-vdW is close kin to rev-vdW-DF2, so their agreement shows little, and RPBE has no dispersion, so it binds large fragments too weakly. A star marks what is adsorbed. Each fragment is alone in its cell on a clean face, where a film that grows is crowded and rough. Energies are electronic, with no zero-point energy unless they say so. Against 15 barriers of small molecules on Ru, Rh, Ir and NiAl, derived from measurements (three are those of functionals that match molecular beams, one of them RPBE), the mean absolute error was 0.41 eV (46% of the mean size) in rev-vdW-DF2, 0.50 (55%) in r²SCAN+rVV10, 0.35 (39%) in optB88-vdW and 0.16 (18%) in RPBE. On average rev-vdW-DF2 put the 7 from the gas 0.56 eV (77%) too low, the 5 splittings on the surface 0.29 eV (31%) too low and the 3 recombinations 0.28 eV (22%) too high. In rev-vdW-DF2, 29 differences between them of over 0.2 eV (0.87 on average) were 58% off, and 86% had the right sign. So rev-vdW-DF2 missed our pass mark (0.2 eV and 25%, with differences under 50% off and 85% right in sign). RPBE met it. Trends between faces are barely tested. No measured case had a halogen, a precursor or a large ligand, or was on Mo or a silicide."], "members": [{"member": "CoSi₂(110)", "rev-vdW-DF2": 1.71, "r²SCAN+rVV10": 1.77, "optB88-vdW": 1.75, "RPBE": 1.8}, {"member": "TaSi₂(10-12)", "note": "CHCCH* moves an atom of the slab by 1.07 Å, so it doesn't simply lie on the face as that was cut.", "rev-vdW-DF2": 0.94, "r²SCAN+rVV10": 0.99, "optB88-vdW": 1.02, "RPBE": 1.12}], "agreement": {"margin": 0.05, "all methods but RPBE": {"on_each_member's_sign": {"agree": 2, "disagree": 0}, "on_each_pair's_order": {"agree": 1, "disagree": 0}}, "all methods": {"on_each_member's_sign": {"agree": 2, "disagree": 0}, "on_each_pair's_order": {"agree": 1, "disagree": 0}}, "r²SCAN+rVV10 against rev-vdW-DF2": {"on_each_member's_sign": {"agree": 2, "disagree": 0}, "on_each_pair's_order": {"agree": 1, "disagree": 0}, "mean_difference": 0.055, "mean_absolute_difference_as_percent_of_the_mean_size": 4.2, "mean_absolute_difference_in_changes_between_members_as_percent_of_their_mean_size": 1.3}, "optB88-vdW against rev-vdW-DF2": {"on_each_member's_sign": {"agree": 2, "disagree": 0}, "on_each_pair's_order": {"agree": 1, "disagree": 0}, "mean_difference": 0.06, "mean_absolute_difference_as_percent_of_the_mean_size": 4.5, "mean_absolute_difference_in_changes_between_members_as_percent_of_their_mean_size": 5.2}, "RPBE against rev-vdW-DF2": {"on_each_member's_sign": {"agree": 2, "disagree": 0}, "on_each_pair's_order": {"agree": 1, "disagree": 0}, "mean_difference": 0.135, "mean_absolute_difference_as_percent_of_the_mean_size": 10.2, "mean_absolute_difference_in_changes_between_members_as_percent_of_their_mean_size": 11.7}}}]}